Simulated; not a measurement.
{"formula": "Cr(PO4)F", "space_group": "P-1", "property": "orbital make-up of the electronic states", "method": {"name": "r²SCAN+U (U = 1 eV on Cr), with Löwdin's projections of the states", "program": "our DFT code", "known_error": "In our tests on eleven compounds of Cr to Ni, VASP's U, which acts on other orbitals than our DFT code's, gave the d states 1 to 9 points more of the valence edge, in one made the lowest empty state another band's, and moved the d states' centre up by up to 0.4 eV and the anion's p down by up to 0.6 in the five where those were compared, while another choice of orbitals often changes a share by 10 to 60% of itself."}, "notes": ["Our DFT code projects the states on free atoms' orbitals, made orthogonal by Löwdin's method, and our own script averages over energy, so counts and shares are approximate.", "A shell's centre is the mean energy of the middle 80% of its filled states, over all its element's atoms, and its marks are the means around their 10% and 90% points. Its count includes its share of the bonds, so a formally empty shell has one too.", "What a shell has below the lowest energy that is counted, as in the 2s bands of N, O and F, is left out, so its count can be short.", "Energies are from the valence-band top, and states are counted down to −12 eV. A shell may have gaps between its marks, so its centre is a mean and needn't be a level. Weight in a distant band can pull a mark far out, and the centre too.", "The U lowers the filled states of the shell that it acts on and raises the empty ones, so these figures depend on its size.", "The shares of the highest filled and the lowest empty state are means over any states that are degenerate with them. Those within 0.3 eV can differ, since a flatter band nearby can outweigh that state.", "The rest of the states lies in shells that aren't named, such as most elements' outer s, or in no orbital, as between the atoms. Most metals' empty p shells aren't projected on, so their neighbours' counts and shares take in part of that weight.", "The remaining notes are on the crystal's structure and ground state.", "r²SCAN+U can choose the wrong magnetic order, or give one to a crystal that really has none."], "caution": "The crystal's structure or ground state is in some doubt; see the notes after the results.", "structure": {"cell": {"a": 5.057, "b": 5.091, "c": 7.16, "alpha": 107.14, "beta": 109.05, "gamma": 96.7}, "sites": [["Cr", "1a", 0, 0, 0], ["Cr", "1b", 0, 0, 0.5], ["P", "2i", 0.3268, 0.6465, 0.2621], ["O", "2i", 0.1266, 0.6833, 0.3853], ["O", "2i", 0.2592, 0.7961, 0.0993], ["O", "2i", 0.2949, 0.334, 0.1456], ["O", "2i", 0.3627, 0.2293, 0.5789], ["F", "2i", 0.1136, 0.9404, 0.7633]], "relaxed_in": "r²SCAN+U (U = 1 eV on Cr)", "starting_structure": "a calculated one from the Materials Project"}, "values": {"filled_shells": {"Cr 3d": {"electrons_per_atom": 3.8, "centre_eV": -3.36, "lower_mark_eV": -6.6, "upper_mark_eV": -0.5}, "P 3p": {"electrons_per_atom": 1.0, "centre_eV": -5.48, "lower_mark_eV": -6.8, "upper_mark_eV": -2.3}, "O 2p": {"electrons_per_atom": 4.9, "centre_eV": -3.24, "lower_mark_eV": -6.9, "upper_mark_eV": -0.8}, "F 2p": {"electrons_per_atom": 5.6, "centre_eV": -4.06, "lower_mark_eV": -5.9, "upper_mark_eV": -2.0}}, "shares_within_0.3_eV_of_the_valence_band_top_percent": {"O 2p": 67, "Cr 3d": 27, "F 2p": 3, "P 3p": 1, "the rest": 3}, "shares_within_0.3_eV_of_the_conduction_band_bottom_percent": {"Cr 3d": 60, "O 2p": 33, "P 3p": 3, "the rest": 4}, "shares_of_the_highest_filled_state_percent": {"O 2p": 72, "Cr 3d": 23, "F 2p": 2, "P 3p": 1, "the rest": 2}, "shares_of_the_lowest_empty_state_percent": {"Cr 3d": 68, "O 2p": 22, "P 3p": 5, "F 2p": 1, "the rest": 5}, "other_spins_edge_below_the_valence_band_top_eV": 0.48, "other_spins_edge_above_the_conduction_band_bottom_eV": 2.12, "top_and_bottom_have_opposite_spins": false}, "ground_state": {"method": "r²SCAN+U", "program": "our DFT code", "energy_above_hull_meV_per_atom": 45, "magnetic_order": "ferromagnetic"}, "notes_on_the_results": {"notes": ["The remaining notes are on the crystal's structure and ground state.", "The gap depends on the magnetic order: on the k-points of the final runs in r²SCAN+U, an order with opposed spins at +4.5 meV per Cr has a gap about 0.5 eV wider than the given order's.", "The electrons with a U may settle in several states, and this is the lowest that a search found in this cell.", "In our tests on oxides of tetravalent or pentavalent Cr, so narrow a gap in r²SCAN with a U was typically a quarter of HSE06's. So it may be several times too narrow, though the only one that we could set against measurement was too wide."]}, "run_times": {"this_property": ["Our DFT code, r²SCAN+U single point with density of states (14 atoms, 210 k-points, 1,296-point k-mesh for the density of states, spin-polarised): 95 s on 16 vCPUs (AMD EPYC)."]}}